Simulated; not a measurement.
{"formula": "PrCu2Sn2", "space_group": "P4/nmm", "property": "electric field gradients and quadrupole couplings", "method": {"name": "r²SCAN", "program": "our DFT code", "known_error": "In our tests on 74 crystals, 83 quadrupole couplings of various elements lay typically 10% from the measured ones, and within 25% four times in five, though small ones can be far off."}, "notes": ["The gradients are for atoms at rest. Vzz is the tensor's principal value of largest size. A coupling is the size of eQVzz/h, for the isotope's tabulated quadrupole moment Q (Stone, IAEA, INDC(NDS)-0833, 2021). A site's number counts its element's sites in the structure's order.", "Spin–orbit coupling is left out, which can move the gradients at and beside Sn. In our tests it moved some heavy elements' by next to nothing, and Bi's in Bi₂Se₃ by over half.", "In our tests on five metals of lanthanides with 4f in the core, each relaxed in both codes, our DFT code's and VASP's gradients at atoms other than the lanthanide and Pt differed by up to a quarter, and small ones and their asymmetries by more.", "Any hyperfine field from the 4f moments of Pr is left out.", "The remaining notes are on the crystal's structure and ground state.", "Pr is calculated as trivalent, with its 4f electrons held in the core, so their moment and levels are left out. Its PAW file is pslibrary's, regenerated with an added f projector that was set by agreement with VASP.", "The ground state's values with spin–orbit coupling are our DFT code's without it, plus the changes that VASP finds in r²SCAN, since our DFT code can't add it with our PAW files that hold 4f electrons in the core."], "caution": "Some of these results are doubtful; see the notes after them.", "structure": {"origin_choice": 2, "cell": {"a": 4.466, "c": 10.568}, "sites": [["Pr", "2c", 0.25, 0.25, 0.2384], ["Cu", "2a", 0.75, 0.25, 0], ["Cu", "2c", 0.25, 0.25, 0.6348], ["Sn", "2b", 0.75, 0.25, 0.5], ["Sn", "2c", 0.25, 0.25, 0.8744]], "relaxed_in": "r²SCAN", "starting_structure": "a calculated one from the Materials Project"}, "values": {"sites": {"Pr": {"Vzz_1e21_V_per_m2": null}, "Cu1": {"Vzz_1e21_V_per_m2": -1.3, "asymmetry": 0.0, "Vzz_axis": "along c", "isotope": "63Cu", "quadrupole_coupling_size_MHz": 6.91, "highest_NQR_line_MHz": 3.45}, "Cu2": {"Vzz_1e21_V_per_m2": -0.46, "asymmetry": 0.0, "Vzz_axis": "along c (towards a neighbouring Sn)", "isotope": "63Cu", "quadrupole_coupling_size_MHz": 2.43, "highest_NQR_line_MHz": 1.21}, "Sn1": {"Vzz_1e21_V_per_m2": -16.7, "asymmetry": 0.0}, "Sn2": {"Vzz_1e21_V_per_m2": 1.63, "asymmetry": 0.0}}}, "ground_state": {"method": "r²SCAN", "program": "our DFT code", "energy_above_hull_meV_per_atom": 0, "magnetic_order_without_4f_moments": "none"}, "notes_on_the_results": {"notes": ["In 10²¹ V/m², Vzz comes out as +3.94 (asymmetry 0.00) at Pr. That isn't given as a value, since the 4f electrons are frozen as a round shell, which leaves out their own gradient.", "At Cu2, a coarser mesh of k-points changes the gradient by 13%.", "By Löwdin's projections, Cu1's d orbitals hold 9.74 electrons, and dxy + dx²−y² − (dxz + dyz)/2 − dz² is 0.00, with z along the axis of Vzz; Cu2's d orbitals hold 9.74 electrons, and dxy + dx²−y² − (dxz + dyz)/2 − dz² is 0.00, with z along the axis of Vzz. These counts move charge from anions to cations, so they compare only between sites with like neighbours, and to about 0.03 electron. A positive imbalance makes Vzz more positive, but uneven p orbitals, which aren't counted, often outweigh it.", "At Sn1 and Sn2, a coarser mesh of k-points may change the gradient by up to a quarter, or by 0.04 × 10²¹ V/m² where it is small.", "The remaining notes are on the crystal's structure and ground state.", "Learned potentials relaxed some other structures of this formula and put them higher, and DFT didn't calculate them, so one may still be lower."]}, "run_times": {"this_property": ["Our DFT code, r²SCAN single point with electric field gradients (10 atoms, 1,960 k-points): 23 s on 16 vCPUs (AMD EPYC).", "Our DFT code, r²SCAN single point with electric field gradients (10 atoms, 864 k-points): 45 s on 4 vCPUs (AMD EPYC).", "Our DFT code, r²SCAN single point (10 atoms, 432 k-points): 45 s on 4 vCPUs (AMD EPYC).", "Together these used 12 vCPU-minutes."]}}